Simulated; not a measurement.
{"material": "amorphous Zn₃₇In₃₅Si₂₈ oxide", "family": "amorphous oxide semiconductors", "design": {"base": "Zn", "second": "In", "second_percent": 35, "third": "Si", "third_percent": 28, "fourth": null, "fourth_percent": 0}, "nominal_atomic_percent": {"In": 14.26, "O": 59.27, "Si": 11.41, "Zn": 15.07}, "method": "One cell of this glass, which learned potentials quenched from the melt and DFT then relaxed. One cell's values scatter about the glass's. Springs kept the hot anions from pairing. So fast a quench leaves more disorder than a real glass has, and the composition may really crystallise or unmix. VASP then calculated the cells in r²SCAN+rVV10 at one k-point, without spin. A cell counts as relaxed if no force is over 0.15 eV/Å. A learned potential proposes how the ions follow a strain or a field, and directions in which it slides are pinned. That can leave one cell's modulus a fifth too high. The moduli are Voigt's averages, an upper bound. Neighbours are counted within 1.32 times the cation's usual distance to its three nearest anions, and their means are over the cations. The mean bond length averages each kind of bond's median. The formation energy is from the elements' crystals and molecules, whose runs had their own cutoff and k-meshes, with no correction. The electrons' responses are plain r²SCAN's. ε∞ is from our DFT code, by perturbation theory on a 3×3×3 mesh, with the cells as VASP had relaxed them. The ions' part of κ is VASP's, with Born charges from a finite field at one k-point. The spectrum is VASP's, of independent electrons on a 3×3×3 mesh, with the empty bands raised by HSE06's shift. Tauc's line is fitted where α is 30,000 to 200,000 per cm, and no gap is given where it ends well below the cells' lowest transitions. The index is at 633 nm, from our DFT code's ε∞, with that spectrum's dispersion.", "check_against_measurements": {"summary": "Against measurements on dense films and bulk glasses of oxides and oxynitrides, this method's mean error, and its root-mean-square error in a change, were: density 1% low and 5% (45 cases); Young's modulus 18% low and 21% (29 cases); index 1% high and 3% (34 cases); dielectric constant κ 3% low and 37% (76 cases); Tauc gap 13% low and 23% (31 cases, and 1 with no value). Over amorphous materials of all sorts, they were 1% high and 2% for 50 bond lengths, and 1% high and 13% for 53 coordination numbers. No formation energy or thermal conductivity was compared. Those cases had ε∞ from VASP's finite field at one k-point, so the index and κ with our DFT code's ε∞ haven't been compared with measurements.", "properties": {"density": {"bar": "met", "least_change_taken_as_resolved": "12%"}, "Young's modulus": {"bar": "missed, with an error in a change of 21% (23% among films), against a bar of 11% and 64% for predicting no change", "least_change_taken_as_resolved": "26%"}, "refractive index": {"bar": "missed, with an error in a change of 4.1% among films, against a bar of 3.5% and 19% for predicting no change", "least_change_taken_as_resolved": "7%"}, "dielectric constant κ": {"bar": "missed, with an error in a change of 37% (45% among films), against a bar of 15% and 90% for predicting no change", "least_change_taken_as_resolved": "57%"}, "mean bond length": {"bar": "missed, with an error in a change of 2.7% among films, against a bar of 2% and 22% for predicting no change", "least_change_taken_as_resolved": "4%"}, "mean coordination number": {"bar": "missed, with an error in a change of 13% (15% among films), against a bar of 10% and 69% for predicting no change", "least_change_taken_as_resolved": "17%"}}}, "atoms_in_the_cell": {"In": 14, "O": 58, "Si": 11, "Zn": 15}, "density_g_per_cm3": 5.218, "youngs_modulus_gpa": 102.974, "mean_coordination": 4.65, "mean_bond_length_angstrom": 1.981, "formation_energy_ev_per_atom": -2.124, "static_dielectric_constant": 10.952, "refractive_index": 1.919, "bulk_modulus_gpa": 99.126, "shear_modulus_gpa": 38.804, "electronic_dielectric_constant": 3.565, "hse06_gap_between_levels_at_gamma_ev": 3.113, "failures": [], "structure_from_the_learned_potential": {"cubic_cell_side_angstrom": 10.703, "positions_angstrom": {"In": [[3.121, 1.415, 0.877], [7.801, 2.781, 4.3], [7.313, 4.548, 7.007], [2.455, 6.868, 4.438], [8.586, 7.254, 2.112], [10.233, 5.0, 4.49], [0.691, 7.912, 9.504], [9.161, 9.997, 8.897], [10.577, 1.963, 5.94], [10.672, 2.275, 2.675], [9.697, 4.788, 9.977], [3.79, 7.54, 7.369], [5.554, 5.728, 4.063], [7.413, 7.079, 9.669]], "O": [[6.881, 1.405, 5.744], [7.697, 6.463, 3.828], [9.133, 1.234, 1.454], [9.222, 3.797, 3.05], [1.182, 5.708, 5.564], [6.177, 4.075, 5.307], [4.324, 7.053, 5.377], [7.545, 8.839, 5.109], [10.506, 6.454, 2.814], [3.434, 5.426, 7.672], [8.943, 0.611, 7.265], [5.131, 9.082, 7.13], [1.028, 7.731, 0.857], [9.019, 9.378, 2.508], [2.267, 8.661, 6.538], [3.28, 1.286, 3.052], [7.21, 9.037, 8.856], [9.407, 7.894, 8.911], [5.556, 4.266, 8.523], [9.371, 1.197, 4.325], [5.279, 6.785, 9.047], [7.501, 2.706, 8.061], [0.47, 9.657, 8.174], [2.74, 10.098, 0.449], [7.544, 3.22, 0.272], [4.527, 10.508, 4.884], [0.547, 0.149, 2.216], [5.104, 1.966, 0.324], [5.577, 10.121, 1.88], [9.467, 6.904, 5.637], [0.668, 5.152, 0.559], [2.61, 0.378, 7.844], [3.897, 2.421, 7.087], [6.909, 6.568, 6.319], [0.916, 3.043, 4.381], [9.123, 3.698, 5.899], [5.509, 5.115, 2.06], [1.805, 2.893, 1.599], [2.819, 8.137, 9.3], [4.281, 8.007, 0.848], [3.623, 5.06, 10.33], [4.889, 9.833, 9.711], [3.634, 4.603, 4.382], [6.181, 0.555, 7.964], [2.288, 8.76, 3.615], [1.289, 2.83, 7.361], [6.5, 2.026, 2.894], [1.109, 0.182, 5.753], [7.876, 0.783, 10.057], [10.066, 9.791, 0.063], [8.35, 5.487, 8.503], [8.654, 6.17, 0.395], [6.903, 8.023, 0.955], [2.628, 2.383, 9.582], [0.478, 5.838, 8.6], [5.41, 7.832, 3.215], [9.957, 2.734, 10.126], [2.372, 6.047, 2.395]], "Si": [[7.495, 1.338, 7.237], [3.647, 8.999, 10.384], [8.649, 2.055, 0.067], [1.59, 10.02, 7.067], [5.602, 8.499, 1.784], [2.572, 2.009, 8.0], [9.848, 10.396, 1.52], [7.919, 7.245, 5.274], [0.941, 6.305, 1.657], [5.854, 9.711, 8.386], [4.481, 5.355, 8.987]], "Zn": [[5.383, 8.766, 5.022], [4.255, 4.026, 6.083], [5.162, 0.801, 3.339], [6.131, 2.785, 9.545], [4.921, 0.989, 6.284], [2.006, 3.926, 10.628], [9.727, 6.611, 7.479], [2.571, 10.513, 4.344], [6.102, 3.386, 1.621], [6.305, 0.415, 0.454], [2.7, 3.188, 3.497], [8.609, 10.199, 4.337], [3.997, 5.952, 1.312], [1.495, 4.856, 7.251], [1.693, 9.255, 1.93]]}}, "structure_relaxed_by_dft": {"cubic_cell_side_angstrom": 10.677, "positions_angstrom": {"In": [[3.122, 1.418, 0.872], [7.784, 2.788, 4.273], [7.306, 4.537, 6.987], [2.44, 6.875, 4.447], [8.547, 7.247, 2.118], [10.215, 4.992, 4.476], [0.694, 7.863, 9.468], [9.146, 9.964, 8.877], [10.554, 1.958, 5.92], [10.66, 2.281, 2.657], [9.643, 4.76, 9.98], [3.789, 7.514, 7.357], [5.532, 5.707, 4.035], [7.398, 7.064, 9.635]], "O": [[6.868, 1.398, 5.709], [7.663, 6.441, 3.835], [9.096, 1.234, 1.464], [9.207, 3.802, 3.02], [1.18, 5.695, 5.564], [6.174, 4.07, 5.284], [4.323, 7.024, 5.376], [7.515, 8.825, 5.105], [10.47, 6.461, 2.826], [3.429, 5.397, 7.654], [8.928, 0.584, 7.225], [5.108, 9.07, 7.112], [1.015, 7.711, 0.848], [8.983, 9.358, 2.532], [2.242, 8.607, 6.519], [3.276, 1.289, 3.039], [7.193, 9.018, 8.829], [9.387, 7.862, 8.881], [5.553, 4.239, 8.481], [9.351, 1.208, 4.313], [5.267, 6.758, 9.034], [7.52, 2.696, 8.027], [0.476, 9.64, 8.17], [2.715, 10.085, 0.439], [7.552, 3.231, 0.254], [4.513, 10.482, 4.872], [0.541, 0.153, 2.221], [5.103, 1.968, 0.309], [5.547, 10.102, 1.878], [9.451, 6.892, 5.619], [0.639, 5.13, 0.578], [2.62, 0.361, 7.809], [3.885, 2.422, 7.06], [6.901, 6.564, 6.348], [0.92, 3.045, 4.369], [9.111, 3.703, 5.88], [5.5, 5.108, 2.033], [1.805, 2.893, 1.593], [2.811, 8.113, 9.271], [4.255, 7.991, 0.846], [3.613, 5.024, 10.304], [4.876, 9.816, 9.693], [3.632, 4.603, 4.37], [6.167, 0.568, 7.944], [2.287, 8.749, 3.607], [1.281, 2.805, 7.345], [6.497, 2.02, 2.864], [1.105, 0.177, 5.731], [7.859, 0.778, 10.028], [10.02, 9.763, 0.079], [8.33, 5.462, 8.495], [8.617, 6.157, 0.41], [6.88, 8.019, 0.944], [2.623, 2.366, 9.56], [0.481, 5.803, 8.597], [5.389, 7.807, 3.207], [9.963, 2.706, 10.105], [2.358, 6.04, 2.402]], "Si": [[7.487, 1.328, 7.203], [3.626, 8.986, 10.356], [8.641, 2.045, 0.067], [1.585, 9.982, 7.042], [5.576, 8.481, 1.777], [2.572, 1.992, 7.978], [9.807, 10.372, 1.536], [7.895, 7.231, 5.278], [0.926, 6.294, 1.664], [5.837, 9.699, 8.366], [4.477, 5.323, 8.966]], "Zn": [[5.371, 8.744, 5.018], [4.253, 4.051, 6.087], [5.163, 0.798, 3.337], [6.134, 2.757, 9.497], [4.909, 0.998, 6.26], [1.978, 3.919, 10.586], [9.708, 6.566, 7.453], [2.558, 10.511, 4.319], [6.074, 3.377, 1.589], [6.304, 0.42, 0.469], [2.708, 3.193, 3.485], [8.586, 10.187, 4.36], [3.97, 5.936, 1.305], [1.492, 4.825, 7.244], [1.681, 9.229, 1.921]]}}, "run_times": ["r²SCAN response to a field in our DFT code, 4 runs (98 to 101 atoms): 23 to 30 s each on one H100."]}